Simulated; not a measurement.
{"formula": "HgInUBr6", "space_group": "P-31c", "property": "effective masses", "method": {"name": "r²SCAN+U without spin–orbit coupling or phonons, as the bare bands' conductivity masses, averaged over each edge's carriers at 300 K", "program": "The DFT code and BoltzTraP2 26.3.1"}, "notes": ["A carrier's mass is the harmonic mean over directions.", "The distance to the next band is the least at one k-point, among the states within 0.1 eV of the edge.", "The masses are averaged over magnetic domains.", "The moments are held in their order, which a real crystal may have lost at 300 K. Another order, even of nearly the same energy, can halve or double a heavy mass.", "These masses can depend strongly on the U, and with the same U two codes differed by a quarter in one of our tests. Real carriers in such a crystal may hop as small polarons, which are left out.", "In reality an actinide's 5f bands are much changed by spin–orbit coupling and by correlation, which are left out, so the figures for any edge that is made of them are only a rough guide.", "The remaining notes are on the crystal's structure and ground state.", "The ground state's moments on uranium are the spins alone, without the orbital moments that spin–orbit coupling brings. The real moments on uranium, and their order, may be quite different, or they may vanish.", "In our tests on UO₂, CeO₂ and CeF₃, the gap in r²SCAN+U was about 1 to 3 eV too narrow (against the measured gaps in Chen and Kaltsoyannis, J. Phys. Chem. C 126, 11426, 2022; Lukens et al., Chemical Science, 2023; and Itoh et al., Journal of Luminescence, 2009).", "r²SCAN+U can choose the wrong magnetic order, or give one to a crystal that really has none."], "caution": "Some of these results are doubtful; see the notes after them.", "structure": {"cell": {"a": 8.022, "c": 13.757}, "sites": [["Hg", "2b", 0, 0, 0], ["In", "2c", "1/3", "2/3", 0.25], ["U", "2d", "2/3", "1/3", 0.25], ["Br", "12i", 0.0494, 0.3974, 0.6372]], "relaxed_in": "r²SCAN+U (U = 1 eV on uranium)", "starting_structure": "a calculated one from the Alexandria database"}, "values": {"electron_mass_mₑ": 16, "electron_masses_by_direction_mₑ": {"in the ab plane": 13, "along c": 29}, "electron_density_of_states_mass_mₑ": 13, "effective_density_of_conduction_states_at_300_K_per_cm3": 1.2e+21, "distance_to_the_next_conduction_band_of_its_spin_eV": 0.0, "hole_mass_mₑ": 4.8, "hole_masses_by_direction_mₑ": {"in the ab plane": 3.6, "along c": 12}, "hole_density_of_states_mass_mₑ": 4.3, "effective_density_of_valence_states_at_300_K_per_cm3": 2.2e+20, "distance_to_the_next_valence_band_of_its_spin_eV": 0.0}, "ground_state": {"method": "r²SCAN+U", "program": "dft", "energy_above_hull_meV_per_atom": 195, "magnetic_order": "antiferromagnetic"}, "notes_on_the_results": {"notes": ["The gap of these bands, 0.77 eV, is well under HSE06's, 1.34, so their edges may be other states than the real ones, or have other shapes.", "The magnetic cell is twice as large as the crystal's primitive cell. That folds the bands, so the next band can be the same one, brought from another wavevector.", "The interpolation failed our checks on a uniform k-mesh of 45 points, so these masses are from one of 90, with any finer points near the band edges.", "The remaining notes are on the crystal's structure and ground state.", "The ground state's band edges weren't searched for again with spin–orbit coupling, so its gap with that may be too wide."], "on_the_method": {"known_error": "We have no test on magnets or on bands as narrow as its electrons' and holes', whose masses depend strongly on the functional and the U, and whose real carriers often hop as small polarons."}}, "run_times": {"this_property": ["r²SCAN+U single point with band energies, 18 runs (36 atoms, 54 k-points, spin-polarised): from 4.3 min (bands at 16 k-points) to 26 min (bands at 193 k-points) on 16 vCPUs, summing to 4.4 h.", "BoltzTraP2, band interpolation and Boltzmann transport, 2 runs (36 atoms, 20 bands): 6 s (319 irreducible k-points) and 30 s (920 irreducible k-points) on 4 vCPUs.", "Together these used 71 vCPU-hours."]}}